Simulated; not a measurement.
{"material": "amorphous Si₈₉Al₁₁ oxide", "family": "silicate glasses and oxynitrides", "design": {"base": "Si", "second": "Al", "second_percent": 11, "third": null, "third_percent": 0, "fourth": null, "fourth_percent": 0, "nitrogen": 0}, "nominal_atomic_percent": {"Al": 3.74, "O": 66.04, "Si": 30.22}, "method": "One cell of this glass, which learned potentials quenched from the melt and DFT then relaxed. One cell's values scatter about the glass's. Springs kept the hot anions from pairing. So fast a quench leaves more disorder than a real glass has, and the composition may really crystallise or unmix. VASP then calculated the cells in r²SCAN+rVV10 at one k-point, without spin. A cell counts as relaxed if no force is over 0.15 eV/Å. A learned potential proposes how the ions follow a strain or a field, and directions in which it slides are pinned. That can leave one cell's modulus a fifth too high. The moduli are Voigt's averages, an upper bound. Neighbours are counted within 1.32 times the cation's usual distance to its three nearest anions, and their means are over the cations. The mean bond length averages each kind of bond's median. The formation energy is from the elements' crystals and molecules, whose runs had their own cutoff and k-meshes, with no correction. The electrons' responses are plain r²SCAN's. The spectrum is of independent electrons on a finer mesh, with the empty bands raised by HSE06's shift. Tauc's line is fitted where α is 30,000 to 200,000 per cm, and no gap is given where it ends well below the cells' lowest transitions. The index is at 633 nm, from ε∞ in a finite field, with that spectrum's dispersion.", "check_against_measurements": {"summary": "Against measurements on dense films and bulk glasses of oxides and oxynitrides, this method's mean error, and its root-mean-square error in a change, were: density 1% low and 5% (45 cases); Young's modulus 18% low and 21% (29 cases); index 1% high and 3% (34 cases); dielectric constant κ 3% low and 37% (76 cases); Tauc gap 13% low and 23% (31 cases, and 1 with no value). Over amorphous materials of all sorts, they were 1% high and 2% for 50 bond lengths, and 1% high and 13% for 53 coordination numbers. No formation energy or thermal conductivity was compared.", "properties": {"density": {"bar": "met", "least_change_taken_as_resolved": "12%"}, "Young's modulus": {"bar": "missed, with an error in a change of 21% (23% among films), against a bar of 11% and 64% for predicting no change", "least_change_taken_as_resolved": "26%"}, "refractive index": {"bar": "missed, with an error in a change of 4.1% among films, against a bar of 3.5% and 19% for predicting no change", "least_change_taken_as_resolved": "7%"}, "dielectric constant κ": {"bar": "missed, with an error in a change of 37% (45% among films), against a bar of 15% and 90% for predicting no change", "least_change_taken_as_resolved": "45%"}, "Tauc gap": {"bar": "missed, with an error in a change of 23%, against a bar of 9% and 39% for predicting no change", "least_change_taken_as_resolved": "26%"}, "mean bond length": {"bar": "missed, with an error in a change of 2.7% among films, against a bar of 2% and 22% for predicting no change", "least_change_taken_as_resolved": "4%"}, "mean coordination number": {"bar": "missed, with an error in a change of 13% (15% among films), against a bar of 10% and 69% for predicting no change", "least_change_taken_as_resolved": "17%"}}}, "atoms_in_the_cell": {"Al": 4, "O": 66, "Si": 30}, "density_g_per_cm3": 2.22, "youngs_modulus_gpa": 67.118, "mean_coordination": 4.029, "mean_bond_length_angstrom": 1.637, "formation_energy_ev_per_atom": -2.984, "static_dielectric_constant": 3.955, "refractive_index": 1.464, "tauc_gap_ev": 7.537, "bulk_modulus_gpa": 40.394, "shear_modulus_gpa": 27.438, "electronic_dielectric_constant": 2.121, "hse06_gap_between_levels_at_gamma_ev": 6.38, "failures": [], "structure_from_the_learned_potential": {"cubic_cell_side_angstrom": 11.455, "positions_angstrom": {"Al": [[5.042, 8.661, 9.803], [4.173, 10.332, 0.289], [6.98, 10.676, 9.879], [4.89, 2.049, 0.003]], "O": [[0.002, 1.715, 2.107], [10.619, 8.111, 7.065], [3.211, 5.817, 0.832], [3.38, 9.628, 10.287], [2.704, 6.414, 6.859], [10.148, 3.972, 1.91], [4.886, 10.807, 5.553], [6.554, 1.368, 2.589], [10.884, 0.797, 10.517], [5.817, 5.554, 1.065], [6.163, 7.991, 1.989], [9.065, 1.786, 3.208], [3.322, 8.871, 6.352], [4.29, 2.308, 9.838], [4.664, 4.863, 10.241], [3.81, 9.298, 1.618], [0.591, 4.982, 6.417], [4.123, 0.971, 3.585], [0.346, 3.6, 8.687], [4.401, 7.768, 8.464], [8.62, 11.067, 10.915], [4.33, 4.028, 7.738], [10.859, 6.179, 2.954], [4.601, 8.548, 4.093], [5.704, 10.141, 10.907], [1.74, 6.064, 4.363], [11.451, 1.258, 5.156], [6.776, 0.564, 8.845], [2.956, 4.129, 5.555], [8.295, 10.867, 2.072], [1.548, 0.172, 0.667], [6.66, 9.145, 8.924], [10.723, 10.731, 1.335], [5.959, 8.493, 6.321], [8.134, 7.479, 7.472], [9.22, 1.881, 0.7], [7.853, 10.115, 6.951], [6.506, 3.342, 8.9], [0.531, 10.193, 5.889], [1.666, 7.713, 11.09], [1.714, 1.313, 9.721], [7.708, 11.428, 4.549], [9.295, 8.772, 0.52], [9.274, 0.691, 6.465], [1.859, 8.305, 8.517], [10.196, 3.186, 6.653], [0.092, 8.072, 4.524], [9.708, 6.17, 0.505], [2.454, 0.345, 5.444], [0.87, 10.13, 10.101], [2.312, 2.411, 7.433], [10.043, 5.599, 7.922], [5.728, 10.462, 2.755], [9.647, 7.556, 9.623], [4.986, 7.574, 11.112], [1.004, 11.081, 3.342], [6.594, 1.823, 11.105], [8.726, 2.03, 9.574], [4.359, 3.376, 0.971], [7.482, 7.169, 11.188], [0.028, 1.189, 7.763], [4.442, 1.96, 6.008], [4.473, 0.558, 0.985], [1.539, 7.468, 2.226], [9.606, 9.732, 5.148], [0.689, 5.465, 0.773]], "Si": [[0.921, 0.21, 10.595], [9.367, 1.17, 10.743], [10.711, 5.432, 1.525], [0.986, 11.436, 4.947], [2.014, 5.419, 5.805], [7.915, 0.634, 3.092], [7.129, 8.747, 7.387], [4.696, 9.189, 5.575], [5.193, 0.499, 2.499], [9.643, 7.177, 8.018], [3.538, 3.126, 6.677], [4.003, 0.652, 5.174], [7.065, 1.985, 9.559], [8.608, 10.864, 5.759], [9.233, 10.305, 0.913], [3.094, 7.805, 7.566], [9.992, 2.392, 2.019], [1.838, 6.632, 0.845], [5.043, 8.99, 2.604], [10.935, 8.972, 5.703], [10.576, 1.615, 6.488], [1.124, 2.161, 8.46], [10.998, 4.365, 7.46], [1.922, 8.891, 10.016], [0.704, 6.969, 3.529], [9.061, 7.387, 11.144], [4.911, 3.655, 9.193], [4.477, 4.877, 0.423], [6.127, 7.077, 0.632], [0.487, 0.183, 1.924]]}}, "structure_relaxed_by_dft": {"cubic_cell_side_angstrom": 11.45, "positions_angstrom": {"Al": [[5.037, 8.669, 9.796], [4.162, 10.336, 0.284], [6.979, 10.67, 9.875], [4.891, 2.051, 0.005]], "O": [[0.013, 1.704, 2.095], [10.605, 8.115, 7.068], [3.213, 5.829, 0.846], [3.372, 9.629, 10.28], [2.71, 6.401, 6.852], [10.155, 3.963, 1.902], [4.883, 10.797, 5.551], [6.554, 1.374, 2.581], [10.882, 0.786, 10.513], [5.816, 5.552, 1.058], [6.161, 7.995, 1.974], [9.075, 1.775, 3.211], [3.313, 8.861, 6.34], [4.295, 2.307, 9.83], [4.648, 4.862, 10.241], [3.801, 9.301, 1.612], [0.595, 4.98, 6.421], [4.126, 0.975, 3.585], [0.347, 3.598, 8.696], [4.391, 7.779, 8.461], [8.611, 11.059, 10.909], [4.33, 4.031, 7.734], [10.85, 6.181, 2.951], [4.599, 8.544, 4.082], [5.693, 10.144, 10.896], [1.735, 6.061, 4.356], [11.439, 1.249, 5.154], [6.78, 0.564, 8.841], [2.952, 4.116, 5.544], [8.288, 10.862, 2.076], [1.554, 0.144, 0.666], [6.652, 9.14, 8.921], [10.719, 10.714, 1.344], [5.952, 8.483, 6.316], [8.124, 7.465, 7.477], [9.22, 1.868, 0.7], [7.846, 10.101, 6.949], [6.509, 3.355, 8.905], [0.539, 10.188, 5.903], [1.659, 7.711, 11.08], [1.72, 1.313, 9.727], [7.691, 11.427, 4.555], [9.278, 8.765, 0.524], [9.266, 0.69, 6.475], [1.85, 8.29, 8.506], [10.197, 3.185, 6.654], [0.089, 8.071, 4.531], [9.702, 6.167, 0.504], [2.456, 0.358, 5.444], [0.858, 10.119, 10.081], [2.317, 2.413, 7.435], [10.043, 5.599, 7.927], [5.723, 10.462, 2.746], [9.646, 7.562, 9.619], [4.977, 7.576, 11.101], [1.012, 11.06, 3.348], [6.593, 1.827, 11.098], [8.73, 2.036, 9.568], [4.354, 3.373, 0.971], [7.476, 7.158, 11.167], [0.037, 1.184, 7.763], [4.453, 1.956, 6.015], [4.472, 0.563, 0.981], [1.528, 7.481, 2.225], [9.607, 9.745, 5.142], [0.693, 5.467, 0.774]], "Si": [[0.923, 0.202, 10.587], [9.367, 1.166, 10.734], [10.706, 5.428, 1.523], [0.989, 11.427, 4.952], [2.013, 5.411, 5.796], [7.911, 0.637, 3.097], [7.121, 8.735, 7.385], [4.69, 9.179, 5.566], [5.192, 0.507, 2.493], [9.639, 7.175, 8.018], [3.542, 3.124, 6.673], [4.005, 0.654, 5.175], [7.071, 1.989, 9.551], [8.599, 10.864, 5.761], [9.225, 10.298, 0.916], [3.088, 7.797, 7.556], [9.996, 2.384, 2.018], [1.836, 6.641, 0.848], [5.038, 8.989, 2.595], [10.929, 8.975, 5.707], [10.57, 1.611, 6.492], [1.131, 2.159, 8.464], [10.996, 4.363, 7.465], [1.915, 8.885, 10.003], [0.698, 6.973, 3.53], [9.055, 7.383, 11.135], [4.912, 3.661, 9.187], [4.467, 4.88, 0.43], [6.124, 7.076, 0.62], [0.495, 0.169, 1.927]]}}, "run_times": ["melt and quench on the learned potential PET-MAD-S 1.6 (with VASP's single points, to correct its pressure), 6 runs (98 to 103 atoms): 4,663 to 6,775 s each on 4 vCPUs (AMD EPYC).", "r²SCAN+rVV10 relaxation in VASP, 6 runs (98 to 103 atoms): 237 to 446 s each on 16 vCPUs (AMD EPYC, Intel Xeon).", "r²SCAN response to a field in VASP, 4 runs (100 to 103 atoms): 1,268 to 1,413 s each on 16 vCPUs (AMD EPYC).", "r²SCAN+rVV10 force constants in VASP, 4 runs (100 to 103 atoms): 339 to 632 s each on 16 vCPUs (AMD EPYC, Intel Xeon).", "r²SCAN+rVV10 elastic constants in VASP, 6 runs (98 to 103 atoms): 578 to 935 s each on 16 vCPUs (AMD EPYC, Intel Xeon).", "HSE06 levels in VASP, 4 runs (100 to 103 atoms): 115 to 223 s each on 16 vCPUs (AMD EPYC).", "r²SCAN optical spectrum in VASP, 4 runs (100 to 103 atoms): 411 to 864 s each on 16 vCPUs (AMD EPYC, Intel Xeon).", "r²SCAN response to a field in VASP (again, by damped steps, as the Born charges had missed their sum rule), 3 runs (100 to 103 atoms): 1,485 to 2,668 s each on 16 vCPUs (AMD EPYC)."]}